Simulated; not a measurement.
{"material": "amorphous Hf₄₂Al₄₀Zr₁₈ oxide", "family": "amorphous high-κ oxides", "design": {"base": "Hf", "second": "Al", "second_percent": 40, "third": "Zr", "third_percent": 18, "fourth": null, "fourth_percent": 0, "nitrogen": 0}, "nominal_atomic_percent": {"Al": 14.29, "Hf": 15.0, "O": 64.29, "Zr": 6.43}, "method": "One cell of this glass, which learned potentials quenched from the melt and DFT then relaxed. One cell's values scatter about the glass's. Springs kept the hot anions from pairing. So fast a quench leaves more disorder than a real glass has, and the composition may really crystallise or unmix. VASP then calculated the cells in r²SCAN+rVV10 at one k-point, without spin. A cell counts as relaxed if no force is over 0.15 eV/Å. A learned potential proposes how the ions follow a strain or a field, and directions in which it slides are pinned. That can leave one cell's modulus a fifth too high. The moduli are Voigt's averages, an upper bound. Neighbours are counted within 1.32 times the cation's usual distance to its three nearest anions, and their means are over the cations. The mean bond length averages each kind of bond's median. The formation energy is from the elements' crystals and molecules, whose runs had their own cutoff and k-meshes, with no correction. The electrons' responses are plain r²SCAN's. The spectrum is of independent electrons on a finer mesh, with the empty bands raised by HSE06's shift. Tauc's line is fitted where α is 30,000 to 200,000 per cm, and no gap is given where it ends well below the cells' lowest transitions. The index is at 633 nm, from ε∞ in a finite field, with that spectrum's dispersion.", "check_against_measurements": {"summary": "Against measurements on dense films and bulk glasses of oxides and oxynitrides, this method's mean error, and its root-mean-square error in a change, were: density 1% low and 5% (45 cases); Young's modulus 18% low and 21% (29 cases); index 1% high and 3% (34 cases); dielectric constant κ 3% low and 37% (76 cases); Tauc gap 13% low and 23% (31 cases, and 1 with no value). Over amorphous materials of all sorts, they were 1% high and 2% for 50 bond lengths, and 1% high and 13% for 53 coordination numbers. No formation energy or thermal conductivity was compared.", "properties": {"density": {"bar": "met", "least_change_taken_as_resolved": "12%"}, "Young's modulus": {"bar": "missed, with an error in a change of 21% (23% among films), against a bar of 11% and 64% for predicting no change", "least_change_taken_as_resolved": "26%"}, "refractive index": {"bar": "missed, with an error in a change of 4.1% among films, against a bar of 3.5% and 19% for predicting no change", "least_change_taken_as_resolved": "7%"}, "dielectric constant κ": {"bar": "missed, with an error in a change of 37% (45% among films), against a bar of 15% and 90% for predicting no change", "least_change_taken_as_resolved": "57%"}, "Tauc gap": {"bar": "missed, with an error in a change of 23%, against a bar of 9% and 39% for predicting no change", "least_change_taken_as_resolved": "26%"}, "mean bond length": {"bar": "missed, with an error in a change of 2.7% among films, against a bar of 2% and 22% for predicting no change", "least_change_taken_as_resolved": "4%"}, "mean coordination number": {"bar": "missed, with an error in a change of 13% (15% among films), against a bar of 10% and 69% for predicting no change", "least_change_taken_as_resolved": "17%"}}}, "atoms_in_the_cell": {"Al": 14, "Hf": 15, "O": 63, "Zr": 6}, "density_g_per_cm3": 6.774, "youngs_modulus_gpa": 168.465, "mean_coordination": 5.771, "mean_bond_length_angstrom": 2.015, "formation_energy_ev_per_atom": -3.545, "static_dielectric_constant": 15.225, "refractive_index": 1.981, "tauc_gap_ev": 5.537, "bulk_modulus_gpa": 149.511, "shear_modulus_gpa": 64.192, "electronic_dielectric_constant": 3.825, "hse06_gap_between_levels_at_gamma_ev": 5.065, "failures": [], "structure_from_the_learned_potential": {"cubic_cell_side_angstrom": 10.44, "positions_angstrom": {"Al": [[0.357, 2.5, 7.785], [10.036, 5.123, 8.443], [7.394, 8.18, 2.975], [6.349, 8.162, 5.708], [4.869, 7.262, 1.636], [5.574, 3.887, 6.521], [6.05, 5.332, 4.114], [8.13, 1.602, 5.845], [2.606, 5.119, 7.88], [0.603, 2.146, 4.575], [3.202, 4.27, 5.092], [9.148, 3.415, 3.196], [10.284, 3.114, 0.521], [0.818, 7.767, 7.786]], "Hf": [[9.643, 0.433, 2.259], [8.639, 5.892, 5.71], [7.746, 2.938, 8.61], [7.128, 6.51, 8.445], [9.995, 9.284, 5.045], [5.376, 0.647, 7.935], [3.575, 7.488, 4.434], [6.248, 2.262, 2.683], [9.536, 7.551, 0.218], [7.615, 5.192, 1.202], [5.008, 4.041, 10.091], [5.135, 0.232, 4.808], [7.115, 9.78, 10.434], [0.722, 6.323, 3.57], [2.441, 3.07, 2.268]], "O": [[1.508, 3.67, 0.562], [0.451, 6.087, 9.701], [0.666, 0.342, 4.081], [4.375, 0.942, 3.044], [6.222, 0.799, 1.245], [6.267, 8.42, 1.485], [6.175, 9.056, 4.148], [2.393, 1.202, 1.453], [3.761, 4.319, 6.787], [6.039, 4.417, 8.316], [7.045, 4.222, 2.979], [7.233, 6.806, 4.233], [9.753, 3.434, 9.294], [0.474, 8.661, 9.332], [8.756, 9.372, 3.314], [2.221, 3.033, 4.309], [7.003, 3.469, 0.103], [5.243, 9.793, 9.618], [0.935, 9.127, 6.626], [5.957, 9.752, 6.575], [5.32, 7.149, 8.713], [9.096, 2.129, 7.326], [8.238, 1.941, 2.432], [2.376, 5.861, 4.916], [3.458, 9.847, 7.936], [2.976, 9.735, 0.092], [2.423, 6.961, 7.975], [4.554, 2.038, 9.41], [4.15, 1.313, 6.337], [0.53, 6.902, 1.637], [1.569, 8.162, 3.89], [3.466, 7.141, 0.46], [8.333, 6.995, 1.817], [10.163, 1.366, 0.454], [3.799, 8.515, 2.586], [0.801, 9.656, 1.713], [9.267, 2.484, 4.763], [9.795, 7.323, 4.8], [4.832, 6.353, 3.214], [9.725, 4.918, 4.147], [4.845, 7.27, 5.862], [7.191, 0.937, 9.042], [3.252, 9.702, 4.934], [1.083, 1.877, 6.243], [5.668, 5.701, 0.745], [8.463, 4.811, 7.561], [7.576, 7.395, 6.728], [6.539, 2.333, 6.94], [10.103, 6.562, 7.275], [6.659, 1.554, 4.516], [1.053, 4.236, 7.69], [9.347, 4.192, 1.552], [3.276, 4.864, 9.494], [0.351, 2.502, 2.766], [8.459, 5.844, 9.893], [7.853, 8.174, 9.406], [8.65, 10.352, 5.867], [4.854, 3.957, 4.552], [1.327, 1.18, 8.574], [8.959, 9.575, 0.755], [2.205, 5.13, 2.488], [4.438, 3.044, 1.462], [6.804, 4.875, 5.689]], "Zr": [[3.773, 8.214, 9.131], [2.414, 9.877, 2.872], [2.307, 0.294, 6.622], [4.291, 0.844, 0.59], [1.945, 5.763, 0.555], [1.086, 10.425, 10.189]]}}, "structure_relaxed_by_dft": {"cubic_cell_side_angstrom": 10.416, "positions_angstrom": {"Al": [[0.35, 2.515, 7.77], [9.992, 5.131, 8.452], [7.376, 8.158, 2.962], [6.335, 8.141, 5.687], [4.861, 7.231, 1.632], [5.553, 3.873, 6.5], [6.045, 5.319, 4.109], [8.101, 1.585, 5.834], [2.591, 5.119, 7.856], [0.593, 2.144, 4.56], [3.195, 4.259, 5.077], [9.106, 3.414, 3.189], [10.269, 3.099, 0.524], [0.805, 7.764, 7.774]], "Hf": [[9.621, 0.441, 2.268], [8.624, 5.875, 5.708], [7.726, 2.932, 8.593], [7.118, 6.494, 8.426], [9.973, 9.26, 5.035], [5.355, 0.653, 7.915], [3.561, 7.48, 4.421], [6.237, 2.265, 2.66], [9.531, 7.55, 0.233], [7.611, 5.179, 1.19], [4.992, 4.027, 10.065], [5.114, 0.229, 4.786], [7.106, 9.752, 10.386], [0.718, 6.3, 3.57], [2.445, 3.051, 2.269]], "O": [[1.516, 3.651, 0.559], [0.469, 6.093, 9.679], [0.656, 0.342, 4.066], [4.35, 0.939, 3.006], [6.22, 0.785, 1.238], [6.254, 8.388, 1.474], [6.154, 9.033, 4.125], [2.374, 1.204, 1.416], [3.749, 4.311, 6.771], [6.022, 4.391, 8.298], [7.059, 4.218, 2.984], [7.219, 6.796, 4.235], [9.734, 3.427, 9.276], [0.477, 8.659, 9.314], [8.731, 9.349, 3.315], [2.213, 3.019, 4.308], [6.986, 3.451, 0.111], [5.228, 9.77, 9.592], [0.936, 9.114, 6.61], [5.924, 9.728, 6.55], [5.311, 7.137, 8.696], [9.07, 2.122, 7.306], [8.216, 1.95, 2.402], [2.364, 5.843, 4.909], [3.439, 9.843, 7.932], [2.977, 9.688, 0.123], [2.409, 6.952, 7.943], [4.548, 2.033, 9.385], [4.14, 1.323, 6.311], [0.533, 6.876, 1.642], [1.561, 8.142, 3.874], [3.466, 7.112, 0.459], [8.322, 6.974, 1.825], [10.128, 1.357, 0.448], [3.797, 8.483, 2.58], [0.789, 9.636, 1.695], [9.231, 2.451, 4.734], [9.782, 7.295, 4.795], [4.83, 6.323, 3.208], [9.708, 4.888, 4.15], [4.827, 7.253, 5.851], [7.176, 0.929, 9.014], [3.243, 9.679, 4.917], [1.063, 1.881, 6.23], [5.662, 5.682, 0.743], [8.434, 4.793, 7.549], [7.551, 7.383, 6.713], [6.523, 2.319, 6.917], [10.04, 6.575, 7.289], [6.639, 1.548, 4.494], [1.034, 4.247, 7.667], [9.341, 4.186, 1.547], [3.267, 4.849, 9.465], [0.351, 2.492, 2.75], [8.471, 5.822, 9.865], [7.855, 8.147, 9.379], [8.617, 10.308, 5.875], [4.846, 3.939, 4.535], [1.34, 1.207, 8.553], [8.926, 9.553, 0.772], [2.211, 5.105, 2.491], [4.437, 3.043, 1.462], [6.785, 4.867, 5.688]], "Zr": [[3.757, 8.191, 9.108], [2.408, 9.849, 2.842], [2.3, 0.312, 6.605], [4.289, 0.83, 0.596], [1.947, 5.739, 0.561], [1.098, 0.008, 10.161]]}}, "run_times": ["melt and quench on the learned potential PET-MAD-S 1.6 (with VASP's single points, to correct its pressure), 6 runs (98 to 101 atoms): 3,553 to 6,441 s each on 4 vCPUs (AMD EPYC, Intel Xeon).", "r²SCAN+rVV10 relaxation in VASP, 6 runs (98 to 101 atoms): 287 to 472 s each on 16 vCPUs (AMD EPYC).", "r²SCAN response to a field in VASP, 4 runs (98 to 101 atoms): 1,171 to 2,172 s each on 16 vCPUs (AMD EPYC).", "r²SCAN+rVV10 force constants in VASP, 4 runs (98 to 101 atoms): 373 to 695 s each on 16 vCPUs (AMD EPYC, Intel Xeon).", "r²SCAN+rVV10 elastic constants in VASP, 6 runs (98 to 101 atoms): 635 to 1,006 s each on 16 vCPUs (AMD EPYC, Intel Xeon).", "HSE06 levels in VASP, 4 runs (98 to 101 atoms): 140 to 224 s each on 16 vCPUs (AMD EPYC, Intel Xeon).", "r²SCAN optical spectrum in VASP, 4 runs (98 to 101 atoms): 529 to 930 s each on 16 vCPUs (AMD EPYC, Intel Xeon)."]}